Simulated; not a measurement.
{"formula": "ScTi2Fe9", "space_group": "R-3m", "property": "plasma frequency and Fermi velocity", "method": {"name": "r²SCAN", "program": "The DFT code and BoltzTraP2 26.3.1", "known_error": "In our tests on 28 metals, its plasma frequencies missed the measured ones by 13% in the median and were mostly too high, most of all in the magnets Fe and FeSn, at 1.7 and 2.6 times the measured."}, "notes": ["BoltzTraP2 interpolated the bands from 396 irreducible k-points. The sums over the Fermi surface are at 300 K, without spin–orbit coupling. The plasma frequency is Drude's, unscreened. All electrons are taken to have one mean free path λ, which isn't calculated. Correlations that make electrons heavier are left out.", "These are the figures of the magnetic order that is given, and can change much with that order.", "The remaining notes are on the crystal's structure and ground state.", "r²SCAN puts the magnetic metals Cr, Fe and Co too low in energy beside many of their compounds, so one that has been made can seem unstable, most of all where that element is among its competing phases.", "r²SCAN can give a metal moments that are too large, or that the real one lacks, and can choose the wrong order."], "structure": {"cell": {"a": 4.868, "c": 23.662}, "sites": [["Sc", "3a", 0, 0, 0], ["Ti", "6c", 0, 0, 0.1439], ["Fe", "3b", 0, 0, 0.5], ["Fe", "6c", 0, 0, 0.3331], ["Fe", "18h", 0.1653, 0.8347, 0.2482]], "relaxed_in": "r²SCAN", "starting_structure": "a calculated one from the Alexandria database"}, "values": {"plasma_frequency_eV": 3.25, "rms_fermi_velocity_1e5_m_per_s": 3.74, "resistivity_times_mean_free_path_1e-16_ohm_m2": 18.8, "lowest_plasma_frequency_eV": 2.02, "highest_plasma_frequency_eV": 3.71, "resistivity_times_mean_free_path_along_best_axis_1e-16_ohm_m2": 14.6, "resistivity_times_mean_free_path_along_worst_axis_1e-16_ohm_m2": 43.5, "spin_polarisation_of_current_percent": 15}, "ground_state": {"method": "r²SCAN", "program": "dft", "energy_above_hull_meV_per_atom": 34, "magnetic_order": "ferrimagnetic"}, "notes_on_the_results": {"notes": ["The plasma frequency is 3.71 eV in the ab plane and 2.02 along c, with a root mean square of 3.25.", "The resistivity times λ is 14.6 × 10⁻¹⁶ Ω m² in the ab plane and 43.5 along c, with a harmonic mean of 18.8.", "The mean plasma frequency is 2.46 eV for the majority spin and 2.12 eV for the minority spin, which add in squares. In these sums the two spins have 0.14 and 0.25 states per eV and atom, with root-mean-square velocities of 4.80 and 3.02 × 10⁵ m/s. With one relaxation time, the current's spin polarisation is 15%, in favour of the majority spin."]}, "run_times": {"this_property": ["r²SCAN single point with band energies, 5 runs (12 atoms, 500 k-points, spin-polarised): from 17 s (bands at 58 k-points) to 58 s (bands at 320 k-points) on 16 vCPUs (AMD EPYC), summing to 2.8 min.", "BoltzTraP2, band interpolation and Boltzmann transport, 3 runs (12 atoms): from 5 s (13 bands, 58 irreducible k-points) to 9 s (15 bands, 396 irreducible k-points) on 4 vCPUs (AMD EPYC), summing to 20 s.", "Together these used 46 vCPU-minutes."]}}